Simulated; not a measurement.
{"step": "CH3CHCH* → CH2CHCH* + H*", "face": "CoAl(110)", "about": "Part of a network of reactions for the thermal atomic layer deposition of CoAl on itself. The slab was cut from the crystal at rev-vdW-DF2's lattice (a = 2.839 Å), and is 6.2 Å thick, with its lowest 50% of atoms held and Al and Co outermost. It's the face that NiAl and RhAl have lowest in rev-vdW-DF2, and its surface energy is 5% above that of CoAl's own lowest, (210), at the middle of the film's range of chemical potentials. In rev-vdW-DF2's tests of this slab with Cl, CO and an adatom, a finer k-mesh than the energies' moved an energy of adsorption by up to 0.02 eV (0.8%), a wider cell (where the site was the same) by 0.006 eV (0.3%), and more held layers by 0.04 eV (1.9%), where the percentages are of those energies' mean size. The clean slab has no moment in rev-vdW-DF2, but r²SCAN+rVV10 has a magnetic state that is 41 meV an atom lower, which isn't used.", "method": "Plane-wave PAW DFT in our DFT code. rev-vdW-DF2 made the structures and vibrations, from starts that learned potentials proposed, and r²SCAN+rVV10, optB88-vdW and RPBE are single points on those structures. optB88-vdW is close kin to rev-vdW-DF2, so their agreement shows little, and RPBE has no dispersion, so it binds large fragments too weakly. A star marks what is adsorbed. Each fragment is alone in its cell on a clean face, where a film that grows is crowded and rough. Energies are electronic, with no zero-point energy unless they say so. The slab is Al32Co32, with its lowest 32 atoms held, in a cell of 0.91 nm² by 22.5 Å, with a dipole correction. Its k-mesh is 2×2 shifted for structures and 3×3 shifted for energies, which are extrapolated from a Gaussian smearing of 0.2 eV. Each energy had a search for lower electronic states. rev-vdW-DF2's also tested for a magnet, and the other methods have spin only where it found one. Wavenumbers are with the slab held still, so by the reduced mass the stretch of a bond to one of its atoms is too low, by up to about half where that atom is much the lighter. Reactants and products are each at their lowest found, and apart, from runs that aren't among those timed here. Atoms count as bonded within 1.22 times the sum of their covalent radii plus 0.1 Å, and hollows of different stacking aren't told apart.", "search": "The learned potential PET-MAD began 18 scans and 40 guesses with the bonds half made, and refined the lowest, which it also tried at 24 other places. Another learned potential climbed from 32 copies of the lowest tops. DFT tried 3 of the lowest paths, and a lower one may exist. Moves between sites and conformers are taken to be faster than the step. One calculator jumped between all these structures, which is the likely cause of any warning on its trajectory's energy.", "known_errors": ["Against 15 barriers of small molecules on Ru, Rh, Ir and NiAl, derived from measurements (three are those of functionals that match molecular beams, one of them RPBE), the mean absolute error was 0.41 eV (46% of the mean size) in rev-vdW-DF2, 0.50 (55%) in r²SCAN+rVV10, 0.35 (39%) in optB88-vdW and 0.16 (18%) in RPBE. On average rev-vdW-DF2 put the 7 from the gas 0.56 eV (77%) too low, the 5 splittings on the surface 0.29 eV (31%) too low and the 3 recombinations 0.28 eV (22%) too high. In rev-vdW-DF2, 29 differences between them of over 0.2 eV (0.87 on average) were 58% off, and 86% had the right sign. So rev-vdW-DF2 missed our pass mark (0.2 eV and 25%, with differences under 50% off and 85% right in sign). RPBE met it. Trends between faces are barely tested. No measured case had a halogen, a precursor or a large ligand, or was on Mo or a silicide.", "A random 162 steps were searched again on PET-MAD alone, about three times as hard and from another seed. In rev-vdW-DF2 its top was over 0.1 eV lower (about 14% of a typical barrier) in 24, and that much higher in 11. Only 10 of the lower ones were converged saddles that lead to the products, and those were at most 0.5 eV lower.", "As a test of the program alone, VASP made r²SCAN+rVV10 single points on the same structures for 1099 steps of smaller fragments without spin. Its barriers differed from our DFT code's by a mean 0.004 eV (0.6% of their mean size), and by at most 0.03."], "outcome": "The top is a saddle that was converged on DFT's forces, with a negative curvature along its mode. DFT relaxations from its two sides gave the structures before and after it. Those could stop at 0.05 eV/Å, so either may be a shelf and no true minimum.", "top_above_the_reactants_eV": {"rev-vdW-DF2": 0.91, "r²SCAN+rVV10": 0.93, "optB88-vdW": 1.01, "RPBE": 1.0, "range": "0.10 eV, 10% of their mean size (0.10 eV without RPBE)"}, "reaction_energy_eV": {"rev-vdW-DF2": -0.1, "r²SCAN+rVV10": -0.17, "optB88-vdW": 0.01, "RPBE": 0.12, "range": "0.29 eV, of values near zero (0.18 eV without RPBE)", "signs": "differ, but only by RPBE's"}, "rates": {"about": "By transition-state theory, at kT/h over the highest in free energy of the top and the two sides, with no tunnelling, diffusion or count of equivalent paths. Where two fragments meet, a constant is per site, and is to be multiplied by both coverages. The adsorbate's atoms vibrate harmonically on a rigid slab, with imaginary modes and those under 50 cm⁻¹ raised to that, which understates the entropy of what is loosely bound.", "°C": [200, 300, 400], "forward": {"rev-vdW-DF2_zero_point_change_to_the_top_eV": -0.14, "rev-vdW-DF2_prefactor_over_the_top_at_300_°C_per_s": "1.8e+12", "log10_rate_constant_per_s": {"rev-vdW-DF2": [4.0, 5.5, 6.5], "r²SCAN+rVV10": [3.8, 5.3, 6.4], "optB88-vdW": [3.0, 4.6, 5.8], "RPBE": [3.0, 4.7, 5.8], "range": [1.0, 0.9, 0.7], "range_without_RPBE": [1.0, 0.9, 0.7]}}, "backward": {"rev-vdW-DF2_zero_point_change_to_the_top_eV": 0.0, "rev-vdW-DF2_prefactor_over_the_top_at_300_°C_per_s": "4.4e+12", "log10_rate_constant_per_s": {"rev-vdW-DF2": [1.9, 3.8, 5.1], "r²SCAN+rVV10": [0.9, 3.0, 4.4], "optB88-vdW": [1.9, 3.8, 5.1], "RPBE": [3.1, 4.8, 6.0], "range": [2.2, 1.8, 1.6], "range_without_RPBE": [1.0, 0.8, 0.7]}}}, "in_rev-vdW-DF2": {"apart": {"CH3CHCH*": "C to 1 Al and 2 Co; C to 1 Co", "CH2CHCH*": "C to 1 Al and 2 Co; C to 1 Co (×2)", "H*": "H to 2 Co"}, "along_the_path": {"before": {"eV_against_the_top_on_the_structures_mesh": -0.94, "parting_C5–H8_Å": 1.1, "bonded": "C to 1 Al and 2 Co; C to 1 Co"}, "top": {"eV_against_the_top_on_the_structures_mesh": 0.0, "parting_C5–H8_Å": 1.34, "bonded": "C to 1 Al and 2 Co; C to 1 Co (×2); H to 1 Co"}, "after": {"eV_against_the_top_on_the_structures_mesh": -0.31, "parting_C5–H8_Å": 2.15, "bonded": "C to 1 Al and 2 Co; C to 1 Co (×2); H to 1 Al and 2 Co"}}, "at_the_top": {"bonds_to_the_slab_Å": {"C1–Co(s)": [1.88, 2.2], "C1–Al(s)": [2.23], "C3–Co(s)": [1.97], "C5–Co(s)": [2.16], "H8–Co(s)": [1.7]}, "own_bonds_Å": {"C1–H2": 1.12, "C1–C3": 1.45, "C3–H4": 1.1, "C3–C5": 1.47, "C5–H6": 1.1, "C5–H7": 1.1, "C5–H8": 1.34}, "bader_charge_e": -0.85, "bader_charges_e": {"C1": -0.6, "H2": -0.0, "C3": -0.19, "H4": 0.03, "C5": -0.1, "H6": 0.05, "H7": 0.05, "H8": -0.09}, "work_function_eV": {"clean": 5.0, "with_it": 4.27}, "d_band_centre_of_the_bonded_atoms_when_clean_eV": -0.72, "moment_of_the_cell_μB": 1.04, "largest_move_of_a_slab_atom_Å": 0.39, "wavenumbers_cm-1": "408i 133 192 227 371 392 498 581 628 730 889 918 1011 1096 1112 1143 1180 1295 1407 1439 2771 2934 2964 3044", "structure_Å": "C1 0.00 0.00 1.41; H2 0.77 -0.53 2.02; C3 -0.29 1.34 1.90; H4 -1.30 1.63 2.21; C5 0.84 2.19 2.28; H6 0.57 3.15 2.74; H7 1.67 1.68 2.79; H8 1.52 2.69 1.24; Al(s) 1.56 -0.63 -0.06; Co(s) 0.61 1.72 0.18; Co(s) -0.96 -0.53 -0.12"}}, "doubts": ["Some of these results are doubtful; see the notes after them."], "notes_on_the_results": {"doubts": ["The top has a moment, but r²SCAN+rVV10 would make the whole slab a magnet. So that method ran without spin, and its energy includes rev-vdW-DF2's change with spin, of -0.01 eV.", "The top has a moment in RPBE that differs from rev-vdW-DF2's by over 2 μB, so that energy may include the slab's own magnetism."]}, "run_times": ["a search for a fragment's poses with the learned potential PET-MAD (72 atoms): 357 s on 16 vCPUs (Intel Xeon).", "a search for a step's saddles with the learned potential PET-MAD (72 atoms): 396 s on 16 vCPUs (AMD EPYC).", "rev-vdW-DF2 search for a saddle and its ends in our DFT code, with the learned potential PET-MAD choosing the steps (72 atoms): 440 s on 16 vCPUs (AMD EPYC).", "rev-vdW-DF2 relaxation of a slab in our DFT code (64 atoms): 17 s on 16 vCPUs (AMD EPYC).", "rev-vdW-DF2 single point on a slab in our DFT code, with a search for lower electronic states, 4 runs (64 to 72 atoms): 11 to 372 s each on 16 vCPUs (AMD EPYC).", "r²SCAN+rVV10 single point on a slab in our DFT code, with a search for lower electronic states, 2 runs (64 to 72 atoms): 62 to 114 s each on 16 vCPUs (AMD EPYC, Intel Xeon).", "optB88-vdW single point on a slab in our DFT code, with a search for lower electronic states, 2 runs (64 to 72 atoms): 23 to 509 s each on 16 vCPUs (AMD EPYC).", "RPBE single point on a slab in our DFT code, with a search for lower electronic states, 2 runs (64 to 72 atoms): 15 to 487 s each on 16 vCPUs (AMD EPYC).", "searches for saddles and their ends with a learned potential, and not DFT (72 atoms): 19 s on one shared H100.", "rev-vdW-DF2 force constants of an adsorbate by finite differences in our DFT code, 2 runs (72 atoms): 204 to 244 s each on 16 vCPUs (AMD EPYC)."]}